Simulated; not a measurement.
{"material": "amorphous SiO₂/largely crystalline HfO₂ with an oxide layer of 75% B and 25% Ce", "family": "dipole layers between amorphous silica and largely crystalline hafnia", "design": {"dopant": "B", "codopant": "Ce", "share": 25}, "added_cations_1e14_per_cm2": {"B": 5.44, "Ce": 1.81}, "method": "Learned potentials made this structure. NEP89 quenched the two films, and PET-MAD relaxed them, and then, with every mass set to 25 u, melted the middle of the stack at 5000 K, held it at 3200 K for 4.5 ps, cooled it to 1400 K in 9 ps and then to 100 K, and relaxed it. r²SCAN at 500 eV (PAW, Γ point, dipole correction) then relaxed it for up to 12 steps, towards 0.12 eV/Å. Atoms tagged 0 stayed where the potentials put them, and those tagged 2 moved as one body. The undoped stacks' and crystalline oxides' values were calculated beforehand in the DFT code, with the same PAW files. A threshold shift is the vacuum step of a blank, which is the same stack with a layer of HfO₂, less this stack's.", "check_against_measurements": "This method missed its check: for six elements, differences between mean shifts were 0.32 V off, where 0.25 was allowed and predicting no change gives 0.44. That supports a large change's direction, and not its size. The other quantities are unchecked. No measured shift was compared for B. No measured shift was compared for Ce.", "limits": "There is no silicon channel, gate metal or fixed charge, and the layer was put at the interface by hand. The potentials have no explicit long-range electrostatics. PET-MAD's energies favour large dipoles more than r²SCAN's do, so it probably exaggerates differences between layers. The slab's free faces can set its gap. The melt's height is fixed by an assumed volume for each oxide, which the added thickness mostly repeats.", "note": "This is one small glass. Its step scatters from glass to glass by 0.6 to 1.2 V, depending on the layer, so only the mean of many is a prediction. A state's shares are as the DFT code divides it among the atoms, and another division would give other shares.", "zero_of_the_shifts": "The blank only adds HfO₂ to HfO₂, which should shift nothing, yet its vacuum step lies 0.26 ± 0.05 V from that of the stack with no layer, for an unknown cause. So the zero of these shifts is unsure by about that much, and those from the blank were mostly more negative than the measured ones.", "threshold_shift_of_all_cells_V": {"mean": -0.508, "standard_error": 0.073, "cells": 122, "mean_from_the_stack_with_no_layer": -0.241}, "r2SCAN": {"vacuum_step_hafnia_less_silica_eV": -0.966, "slab_gap_eV": 1.543, "highest_filled_state_shares": {"Si": 0.0, "O": 0.95, "Hf": 0.04, "Ce": 0.0, "B": 0.0}, "lowest_empty_state_shares": {"Si": 0.0, "O": 0.04, "Hf": 0.0, "Ce": 0.96, "B": 0.0}, "threshold_shift_V": -0.452, "largest_force_left_eV_per_angstrom": 0.105, "dopants": {"B": {"effective_coordination_number": 2.96, "oxygen_bond_angstrom": 1.37, "share_of_its_oxygens_on_Si": 0.33, "share_of_its_oxygens_on_Hf": 0.61}, "Ce": {"effective_coordination_number": 5.08, "oxygen_bond_angstrom": 2.236, "share_of_its_oxygens_on_Si": 0.27, "share_of_its_oxygens_on_Hf": 0.55}}, "Si_O_Si_bridges": 43, "oxygens_on_one_Si": 10, "O_O_bonds": 0}, "structure_from_the_learned_potentials": {"cell_angstrom": [10.5, 10.5, 29.0], "elements": "Si O O Si Si Si Si O O Si Si O Si O O O O O O Si O O Si O O O O Si O Si O Si O O O O O O Si O O O Si O Si O Si Si O Si O Si Si O O Si O O O O O O O Si O Si O O O O O O O O O Hf Hf Hf O O O Hf O Hf O Hf O Hf Hf Hf O O O Hf O O Hf Hf O O Hf Hf O O O Hf O O Hf O O Hf O O O O O Hf Hf O O Hf O O Hf O O Hf Hf O O O O O O O O O O O Hf O O O O O Ce O O B O B O B B O O O O Ce O B O O B", "tags": "000110000011010101110110011001011111011101001111100011011110010010101010121212222212222122112112112121211122111211212122112212222111211211211122111111111111111111111", "positions_angstrom": [[0.76, 0.581, 6.038], [4.452, 4.374, 8.204], [8.65, 3.185, 6.927], [4.161, 4.207, 12.408], [9.925, 4.738, 10.677], [4.683, 7.5, 6.738], [5.706, 1.906, 6.131], [0.191, 9.733, 6.745], [2.17, 0.05, 5.386], [8.631, 1.666, 6.338], [6.241, 7.004, 10.693], [4.678, 6.872, 10.368], [9.533, 9.768, 7.888], [8.084, 7.008, 13.833], [4.379, 6.017, 6.125], [10.46, 3.342, 11.348], [1.183, 1.844, 6.964], [1.693, 0.066, 10.641], [8.836, 5.244, 11.788], [6.955, 3.031, 13.388], [5.341, 3.475, 5.866], [5.848, 10.253, 9.432], [7.778, 5.733, 12.891], [3.704, 10.429, 7.641], [3.813, 7.754, 8.094], [6.516, 1.994, 14.518], [0.352, 6.06, 10.598], [9.352, 4.511, 7.531], [2.787, 3.875, 6.228], [8.371, 7.394, 15.413], [4.206, 8.718, 5.747], [9.83, 2.167, 12.299], [10.104, 9.88, 9.364], [7.568, 4.492, 14.001], [0.306, 2.072, 13.632], [6.42, 0.339, 12.12], [7.197, 1.58, 5.588], [6.588, 8.48, 11.227], [3.255, 4.292, 9.318], [6.497, 6.038, 11.959], [8.646, 0.603, 7.581], [3.741, 4.041, 10.84], [1.56, 3.396, 7.175], [2.054, 3.38, 8.72], [3.355, 7.138, 9.489], [8.097, 6.102, 16.353], [1.104, 7.324, 11.262], [3.181, 0.426, 11.034], [2.211, 7.964, 10.254], [7.62, 7.162, 7.886], [9.89, 1.242, 5.345], [4.726, 0.668, 8.671], [5.788, 9.867, 11.024], [3.153, 1.202, 12.406], [8.622, 8.436, 7.883], [0.187, 10.058, 10.839], [7.156, 6.717, 9.388], [3.838, 1.336, 9.845], [7.3, 8.502, 15.971], [9.582, 4.357, 9.127], [0.354, 4.46, 6.896], [0.13, 8.595, 11.574], [4.675, 0.869, 5.411], [4.265, 4.461, 6.58], [9.867, 0.705, 11.611], [3.661, 10.243, 6.016], [2.604, 5.754, 9.235], [8.454, 5.859, 7.302], [1.824, 6.754, 12.574], [5.608, 1.663, 7.748], [5.663, 3.569, 12.541], [6.298, 7.531, 6.999], [5.192, 4.843, 19.958], [6.52, 1.544, 23.653], [7.741, 8.15, 19.067], [5.082, 1.543, 22.127], [8.954, 4.278, 16.053], [10.337, 5.038, 22.123], [6.194, 10.292, 21.84], [8.965, 5.037, 23.591], [3.668, 6.798, 21.647], [10.332, 1.543, 22.124], [10.149, 1.891, 19.989], [5.079, 8.544, 22.132], [3.666, 10.296, 21.644], [7.667, 10.292, 23.225], [8.926, 3.283, 21.639], [3.62, 6.862, 19.478], [7.67, 6.791, 23.225], [7.67, 3.288, 23.223], [9.098, 9.889, 14.321], [3.9, 5.689, 13.053], [3.709, 8.548, 23.605], [3.491, 3.448, 19.543], [4.274, 8.856, 17.445], [8.92, 6.793, 21.64], [3.834, 10.232, 19.087], [8.098, 10.295, 19.515], [1.268, 8.543, 23.652], [9.933, 4.96, 20.052], [2.417, 6.793, 23.229], [8.577, 3.358, 19.649], [6.203, 3.291, 21.832], [9.39, 3.308, 17.781], [10.072, 8.467, 20.063], [2.865, 2.462, 16.435], [0.954, 3.291, 21.832], [6.526, 5.039, 23.652], [0.33, 1.609, 18.195], [4.127, 3.95, 17.531], [2.613, 5.163, 19.86], [2.419, 3.291, 23.226], [3.196, 3.331, 13.378], [1.979, 2.778, 18.325], [0.946, 6.793, 21.839], [5.585, 6.488, 18.404], [0.944, 10.294, 21.838], [1.318, 6.527, 16.208], [2.415, 10.294, 23.229], [8.961, 8.543, 23.595], [0.03, 6.917, 17.969], [6.203, 8.401, 17.742], [3.71, 1.543, 23.601], [3.675, 3.289, 21.643], [9.158, 6.715, 19.463], [6.195, 6.794, 21.841], [1.273, 5.04, 23.652], [10.331, 8.544, 22.125], [5.086, 5.04, 22.128], [3.032, 6.202, 17.491], [4.891, 8.555, 19.986], [1.704, 0.195, 18.754], [8.916, 10.294, 21.638], [1.678, 8.482, 16.749], [3.129, 1.417, 14.718], [6.521, 8.542, 23.655], [9.162, 2.465, 15.233], [5.033, 9.597, 14.581], [1.268, 1.546, 23.653], [7.551, 1.691, 19.675], [0.748, 8.911, 18.476], [4.382, 1.554, 19.878], [3.714, 5.042, 23.597], [8.96, 1.538, 23.598], [1.006, 9.629, 14.534], [2.39, 8.392, 19.479], [3.127, 9.548, 15.461], [9.623, 10.373, 18.143], [9.96, 7.929, 15.366], [2.83, 6.475, 13.458], [2.691, 7.018, 14.714], [3.304, 4.95, 17.017], [3.642, 0.836, 17.201], [6.125, 5.488, 19.156], [10.242, 9.216, 14.695], [2.492, 4.559, 15.999], [0.83, 1.924, 16.041], [0.012, 5.156, 15.493], [4.173, 9.659, 11.256], [6.961, 10.361, 14.173], [6.38, 10.221, 18.466], [10.438, 2.108, 14.954], [8.242, 2.474, 12.543], [7.463, 5.17, 19.2], [3.133, 1.976, 13.489]]}, "structure_after_r2SCAN": {"cell_angstrom": [10.5, 10.5, 29.0], "elements": "Si O O Si Si Si Si O O Si Si O Si O O O O O O Si O O Si O O O O Si O Si O Si O O O O O O Si O O O Si O Si O Si Si O Si O Si Si O O Si O O O O O O O Si O Si O O O O O O O O O Hf Hf Hf O O O Hf O Hf O Hf O Hf Hf Hf O O O Hf O O Hf Hf O O Hf Hf O O O Hf O O Hf O O Hf O O O O O Hf Hf O O Hf O O Hf O O Hf Hf O O O O O O O O O O O Hf O O O O O Ce O O B O B O B B O O O O Ce O B O O B", "tags": "000110000011010101110110011001011111011101001111100011011110010010101010121212222212222122112112112121211122111211212122112212222111211211211122111111111111111111111", "positions_angstrom": [[0.76, 0.581, 6.038], [4.452, 4.374, 8.204], [8.65, 3.185, 6.927], [4.206, 4.318, 12.39], [9.943, 4.821, 10.637], [4.683, 7.5, 6.738], [5.706, 1.906, 6.131], [0.191, 9.733, 6.745], [2.17, 0.05, 5.386], [8.631, 1.666, 6.338], [6.221, 7.092, 10.692], [4.663, 6.92, 10.372], [9.533, 9.768, 7.888], [8.115, 7.118, 13.747], [4.379, 6.017, 6.125], [10.513, 3.454, 11.318], [1.183, 1.844, 6.964], [1.701, 0.084, 10.572], [8.863, 5.332, 11.747], [6.987, 3.142, 13.302], [5.341, 3.475, 5.866], [5.792, 10.251, 9.484], [7.806, 5.84, 12.828], [3.704, 10.429, 7.641], [3.813, 7.754, 8.094], [6.528, 2.17, 14.476], [0.306, 6.178, 10.484], [9.352, 4.511, 7.531], [2.787, 3.875, 6.228], [8.407, 7.512, 15.317], [4.206, 8.718, 5.747], [9.86, 2.259, 12.216], [10.101, 9.873, 9.357], [7.599, 4.597, 13.937], [0.343, 2.171, 13.529], [6.472, 0.452, 12.132], [7.197, 1.58, 5.588], [6.515, 8.556, 11.282], [3.25, 4.3, 9.318], [6.504, 6.11, 11.934], [8.646, 0.603, 7.581], [3.723, 4.086, 10.852], [1.56, 3.396, 7.175], [2.054, 3.38, 8.72], [3.344, 7.15, 9.485], [8.141, 6.242, 16.282], [1.087, 7.383, 11.222], [3.136, 0.576, 11.006], [2.228, 8.012, 10.247], [7.62, 7.162, 7.886], [9.89, 1.242, 5.345], [4.726, 0.668, 8.671], [5.762, 9.969, 11.1], [2.943, 1.581, 12.201], [8.622, 8.436, 7.883], [0.194, 10.112, 10.813], [7.148, 6.792, 9.401], [3.832, 1.405, 9.789], [7.362, 8.644, 15.853], [9.582, 4.357, 9.127], [0.354, 4.46, 6.896], [0.148, 8.665, 11.581], [4.675, 0.869, 5.411], [4.265, 4.461, 6.58], [9.881, 0.803, 11.523], [3.661, 10.243, 6.016], [2.598, 5.764, 9.234], [8.454, 5.859, 7.302], [1.785, 6.691, 12.492], [5.608, 1.663, 7.748], [5.713, 3.678, 12.443], [6.298, 7.531, 6.999], [5.179, 5.023, 19.76], [6.491, 1.736, 23.452], [7.698, 8.332, 18.933], [5.053, 1.734, 21.926], [8.932, 4.393, 15.868], [10.308, 5.23, 21.922], [6.165, 10.483, 21.639], [8.936, 5.229, 23.39], [3.639, 6.99, 21.447], [10.303, 1.734, 21.923], [10.142, 2.062, 19.8], [5.05, 8.736, 21.932], [3.637, 10.488, 21.444], [7.638, 10.483, 23.024], [8.897, 3.474, 21.439], [3.611, 7.05, 19.277], [7.641, 6.982, 23.024], [7.641, 3.479, 23.022], [9.136, 9.99, 14.175], [3.94, 5.814, 12.995], [3.68, 8.74, 23.404], [3.502, 3.64, 19.343], [4.249, 9.045, 17.296], [8.891, 6.984, 21.44], [3.781, 10.444, 18.934], [8.145, 10.485, 19.3], [1.239, 8.735, 23.451], [9.901, 5.15, 19.854], [2.388, 6.984, 23.029], [8.557, 3.53, 19.455], [6.174, 3.483, 21.631], [9.399, 3.465, 17.607], [10.033, 8.662, 19.853], [2.918, 2.624, 16.234], [0.924, 3.482, 21.631], [6.496, 5.23, 23.452], [0.342, 1.807, 18.009], [4.131, 4.154, 17.313], [2.608, 5.341, 19.641], [2.39, 3.482, 23.025], [3.345, 3.466, 13.492], [2.015, 2.932, 18.121], [0.917, 6.984, 21.638], [5.575, 6.673, 18.219], [0.915, 10.485, 21.638], [1.263, 6.676, 16.062], [2.386, 10.485, 23.028], [8.932, 8.734, 23.395], [0.035, 7.085, 17.789], [6.188, 8.607, 17.601], [3.681, 1.735, 23.4], [3.646, 3.481, 21.443], [9.127, 6.893, 19.265], [6.166, 6.985, 21.641], [1.244, 5.232, 23.451], [10.302, 8.735, 21.924], [5.057, 5.232, 21.928], [3.033, 6.408, 17.302], [4.901, 8.771, 19.764], [1.719, 0.369, 18.557], [8.887, 10.485, 21.437], [1.664, 8.654, 16.578], [3.123, 1.43, 14.559], [6.492, 8.733, 23.454], [9.186, 2.524, 15.135], [5.127, 9.688, 14.551], [1.239, 1.738, 23.453], [7.547, 1.866, 19.511], [0.75, 9.093, 18.301], [4.382, 1.742, 19.707], [3.685, 5.233, 23.396], [8.931, 1.729, 23.397], [1.042, 9.702, 14.316], [2.369, 8.566, 19.321], [3.153, 9.646, 15.33], [9.658, 10.564, 17.926], [9.997, 8.043, 15.219], [2.835, 6.566, 13.368], [2.698, 7.189, 14.579], [3.264, 5.141, 16.847], [3.688, 1.035, 17.045], [6.111, 5.673, 18.962], [10.282, 9.315, 14.516], [2.393, 4.739, 15.881], [0.885, 2.042, 15.896], [-0.037, 5.291, 15.293], [4.149, 9.872, 11.42], [7.021, 10.528, 14.208], [6.498, 10.443, 18.159], [10.467, 2.203, 14.843], [8.272, 2.58, 12.466], [7.441, 5.338, 19.008], [3.114, 2.118, 13.404]]}, "run_times": ["melt and quench of 2 cells with the learned potential PET-MAD, 64 runs (165 atoms): 2,127 to 4,550 s each on 4 vCPUs (AMD EPYC, Intel Xeon).", "r²SCAN relaxation, 126 runs (165 atoms): 375 to 9,217 s each on 16 vCPUs (AMD EPYC, Intel Xeon).", "HSE06 single point, 3 runs (165 atoms): 893 to 955 s each on 16 vCPUs (Intel Xeon).", "r²SCAN relaxation, with no result as it passed its time limit: 21,604 s on 16 vCPUs (Intel Xeon)."]}